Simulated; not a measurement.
{"formula": "Sr5CaAl2O8F2", "space_group": "Fmm2", "property": "orbital make-up of the electronic states", "method": {"name": "r²SCAN, with Löwdin's projections of the states", "program": "our DFT code", "known_error": "In our tests on 61 crystals, our DFT code and VASP agreed within 0.05 eV on a centre and 1 point on a share nine times in ten, but another choice of orbitals often changes a share by 10 to 60% of itself, and typically moves a centre by 0.1 eV, or by 0.3 for an early metal's d and 0.7 for a metal's p."}, "notes": ["Our DFT code projects the states on free atoms' orbitals, made orthogonal by Löwdin's method, and our own script averages over energy, so counts and shares are approximate.", "A shell's centre is the mean energy of the middle 80% of its filled states, over all its element's atoms, and its marks are the means around their 10% and 90% points. Its count includes its share of the bonds, so a formally empty shell has one too.", "What a shell has below the lowest energy that is counted, as in the 2s bands of N, O and F, is left out, so its count can be short.", "Energies are from the valence-band top, and states are counted down to −12 eV. A shell may have gaps between its marks, so its centre is a mean and needn't be a level. Weight in a distant band can pull a mark far out, and the centre too.", "The shares of the highest filled and the lowest empty state are means over any states that are degenerate with them. Those within 0.3 eV can differ, since a flatter band nearby can outweigh that state.", "The empty d shells of Sr and Ca are projected on for the shares, and not for the counts.", "The d shells of Sr and Ca are wide enough to take in part of the neighbours' states, so their weight in the filled states can be too high.", "The remaining notes are on the crystal's structure and ground state.", "The gap in r²SCAN is typically 20 to 30% too narrow, by our tests."], "caution": "Some of these results are doubtful; see the notes after them.", "values": {"filled_shells": {"Al 3p": {"electrons_per_atom": 0.7, "centre_eV": -2.63, "lower_mark_eV": -3.0, "upper_mark_eV": -2.0}, "O 2p": {"electrons_per_atom": 5.3, "centre_eV": -1.64, "lower_mark_eV": -3.2, "upper_mark_eV": -0.6}, "F 2p": {"electrons_per_atom": 5.8, "centre_eV": -4.64, "lower_mark_eV": -4.9, "upper_mark_eV": -4.1}}, "shares_within_0.3_eV_of_the_valence_band_top_percent": {"O 2p": 94, "Sr 4d": 3, "Ca 3d": 1, "the rest": 2}, "shares_within_0.3_eV_of_the_conduction_band_bottom_percent": {"Sr 4d": 10, "O 2p": 4, "Ca 3d": 2, "the rest": 85}, "shares_of_the_highest_filled_state_percent": {"O 2p": 97, "Ca 3d": 1, "Sr 4d": 1, "the rest": 1}, "shares_of_the_lowest_empty_state_percent": {"Sr 4d": 7, "O 2p": 2, "Ca 3d": 1, "the rest": 91}}, "structure": {"cell": {"a": 9.514, "b": 11.077, "c": 9.41}, "sites": [["Sr", "4a", 0, 0, 0], ["Sr", "8b", 0.25, 0.25, 0.0903], ["Sr", "8d", 0.1678, 0, 0.3359], ["Ca", "4a", 0, 0, 0.6623], ["Al", "8c", 0, 0.2497, 0.3366], ["O", "8c", 0, 0.1471, 0.4831], ["O", "8c", 0, 0.1466, 0.1934], ["O", "16e", 0.1418, 0.1473, 0.8327], ["F", "8d", 0.2441, 0, 0.5872]], "relaxed_in": "r²SCAN", "starting_structure": "a calculated one from the Materials Project"}, "ground_state": {"method": "r²SCAN", "program": "our DFT code", "energy_above_hull_meV_per_atom": 9, "magnetic_order": "none"}, "notes_on_the_results": {"notes": ["The rest of the states lies in shells that aren't named, such as most elements' outer s, or in no orbital, as between the atoms. At the conduction-band bottom it is so large that the named shells are a poor description. Most metals' empty p shells aren't projected on, so their neighbours' counts and shares take in part of that weight."]}, "run_times": {"this_property": ["Our DFT code, r²SCAN single point with density of states, 2 runs (18 atoms, 5×5×5 k-mesh, 10×10×10 k-mesh for the density of states): 46 to 47 s each on 16 vCPUs (AMD EPYC).", "Of these, the runs added for the analysis of the shells (methods run: r²SCAN) used 12 vCPU-minutes.", "Of these, the runs added for the analysis of the band edges (methods run: r²SCAN) used 13 vCPU-minutes.", "A calculation may also rest on runs that weren't added for it."]}}